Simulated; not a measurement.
{"formula": "Dy2O2(CN2)", "space_group": "P-3m1", "property": "lattice thermal conductivity", "of": {"temperature_K": 600}, "method": {"name": "the phonons' Boltzmann equation with three-phonon, four-phonon and isotope scattering, and wave-like tunnelling between branches, on forces from r²SCAN", "program": "Our DFT code, phono3py 4.13 and FourPhonon 1.3, with our own scripts for the force constants", "known_error": "In our test of r²SCAN near 300 K on 7 crystals with such strongly damped phonons, it was typically a factor of 1.4 from the measured value, and mostly too low."}, "notes": ["The crystal is taken as perfectly ordered, and any mixing of its elements on one kind of site, as in a solid solution, would usually lower the conductivity, and greatly if their masses differ widely.", "The conductivity is a mean over directions, for the perfect lattice as it is at 0 K, whether or not that survives to this temperature.", "The force constants were fitted to the forces in 114 randomly displaced supercells, with Born charges found by perturbation theory in our DFT code with r²SCAN.", "The strongest bonds set the cubic forces' share, which says little of a loosely held atom.", "The carriers' medians are weighted by the heat that each mode carries, and that of the free path needn't be the product of the other two. These medians follow whichever modes still carry the heat, so more scattering can raise them.", "Branches are counted from the lowest at each wavevector.", "The phonons' mesh has 1,575 wavevectors, and a listed mode's share of the heat is that of all its equivalent wavevectors together. The modes nearest Γ also stand for the longer waves that the mesh misses, so their shares, and those of the lowest frequencies, depend on the mesh. The four-phonon rates are sampled at random, so the lifetime and share of a mode that is scattered mostly that way can be far off.", "Tunnelling between branches is in the conductivity, and is left out of the shares of the heat and of the medians.", "The 4f levels of Dy, which scatter phonons and hold heat in a real crystal, are left out.", "Wavevectors q are in the reciprocal axes of the conventional cell.", "Our tests of these vibrations against measurement had no crystal with a partly filled 4f shell in the core.", "The remaining notes are on the crystal's structure and ground state.", "Dy is calculated as trivalent, with its 4f electrons held in the core, so their moment and levels are left out. Its PAW file is pslibrary's, regenerated with an added f projector that was set by agreement with VASP.", "The gap in r²SCAN is usually too narrow, but the 4f levels that are left out, above all Pr's and Tb's, can really lie inside a wide gap, and make the real one narrower still."], "caution": "Some of these results are doubtful; see the notes after them.", "values": {"conductivity_W_per_m_K": 4.2, "conductivity_by_axis_W_per_m_K": {"a": 4.9, "b": 4.9, "c": 3.0}, "isotopically_pure_conductivity_W_per_m_K": 4.2, "conductivity_in_100_nm_grains_W_per_m_K": 3.5, "conductivity_by_axis_within_one_100_nm_grain_W_per_m_K": {"a": 4.0, "b": 4.0, "c": 2.5}, "frequency_below_which_heat_is_carried_in_100_nm_grains_cm-1": {"50%": 88, "90%": 183}, "percent_of_heat_by_the_lowest_three_branches_in_100_nm_grains": 70, "lattice_thermal_diffusivity_mm2_per_s": 1.6, "isochoric_heat_capacity_MJ_per_m3_K": 2.63, "heat_carriers": {"median_free_path_nm": 12, "median_speed_km_per_s": 2.6, "median_lifetime_ps": 4.4, "percent_of_heat_capacity_that_carries_half_the_heat": 2.6}, "frequency_below_which_heat_is_carried_cm-1": {"50%": 77, "90%": 171}, "percent_of_heat_by_frequency_cm-1": {"0 to 50": 28, "50 to 100": 38, "100 to 150": 20, "150 to 200": 7, "200 to 250": 1, "250 to 300": 1, "over 300": 5}, "percent_of_heat_by_branch": {"1": 25, "2": 24, "3": 26, "4": 7, "5": 7, "6": 3, "7 to 21": 7}, "modes_that_carry_the_most_heat": [{"branch": 3, "at": "q = (1/15, 0, 0)", "equivalent_wavevectors": 6, "frequency_cm-1": 38, "speed_km_per_s": 5.4, "lifetime_ps": 21, "percent_of_heat": 4.9}, {"branch": 1, "at": "q = (1/15, 0, 0)", "equivalent_wavevectors": 6, "frequency_cm-1": 10, "speed_km_per_s": 2.1, "lifetime_ps": 86, "percent_of_heat": 3.1}, {"branch": 3, "at": "q = (0, 1/15, 1/7)", "equivalent_wavevectors": 6, "frequency_cm-1": 44, "speed_km_per_s": 4.5, "lifetime_ps": 12, "percent_of_heat": 1.7}, {"branch": 3, "at": "q = (1/15, 0, 1/7)", "equivalent_wavevectors": 6, "frequency_cm-1": 44, "speed_km_per_s": 4.6, "lifetime_ps": 10, "percent_of_heat": 1.6}, {"branch": 3, "at": "q = (1/15, 1/15, 1/7)", "equivalent_wavevectors": 12, "frequency_cm-1": 66, "speed_km_per_s": 4.7, "lifetime_ps": 6.3, "percent_of_heat": 1.5}, {"branch": 3, "at": "q = (0, 0, 1/7)", "equivalent_wavevectors": 2, "frequency_cm-1": 35, "speed_km_per_s": 6.0, "lifetime_ps": 17, "percent_of_heat": 1.4}, {"branch": 3, "at": "q = (1/15, 1/15, 0)", "equivalent_wavevectors": 6, "frequency_cm-1": 64, "speed_km_per_s": 5.1, "lifetime_ps": 9.2, "percent_of_heat": 1.4}, {"branch": 2, "at": "q = (1/15, 1/15, 1/7)", "equivalent_wavevectors": 12, "frequency_cm-1": 35, "speed_km_per_s": 3.3, "lifetime_ps": 11, "percent_of_heat": 1.4}], "heat_capacity_weighted_anharmonic_linewidth_percent_of_frequency": 6.3, "that_linewidth_without_four_phonon_scattering_percent": 3.8, "cubic_forces_at_classical_thermal_displacements_percent_of_harmonic": 22, "four_phonon_percent_of_heat_carrying_phonons_scattering": 20, "tunnelling_percent_of_conductivity": 10}, "structure": {"cell": {"a": 3.705, "c": 8.156}, "sites": [["Dy", "2d", "1/3", "2/3", 0.3229], ["C", "1a", 0, 0, 0], ["O", "2d", "1/3", "2/3", 0.6026], ["N", "2c", 0, 0, 0.1504]], "relaxed_in": "r²SCAN", "starting_structure": "a calculated one from the Materials Project"}, "ground_state": {"method": "r²SCAN", "program": "our DFT code", "energy_above_hull_meV_per_atom": 0, "magnetic_order_without_4f_moments": "none"}, "notes_on_the_results": {"notes": ["The conductivity would be 37% higher without four-phonon scattering, and 1% lower in the relaxation-time approximation.", "Our own correction for the longest sound waves, which phono3py's mesh samples poorly, gives 7% of the conductivity.", "The grains' walls are taken to scatter every phonon. The conductivity in grains includes 0.41 W/(m K) of tunnelling, which was calculated again with the walls' scattering added to the modes' widths. The values by axis within one grain include tunnelling.", "Tunnelling isn't calculated again for the mean values without four-phonon scattering and with one isotope of each element, but is held at 0.41 W/(m K).", "By the fitted force constants, the lowest optical mode at Γ is 97 cm⁻¹, moving the atoms mostly perpendicular to c, with 91% of its kinetic energy on Dy; and the lowest mode of the waves that double the cell, at A, is 17 cm⁻¹, moving the atoms mostly perpendicular to c, with 84% of its kinetic energy on Dy. Under 40 cm⁻¹ the fit can be off by tens of cm⁻¹, and can hide a weak instability. A mode can be low because its atoms are heavy, so these shares needn't show which atom is held most loosely.", "At 600 K its phonons are strongly damped. Heat then also shifts their frequencies, which is left out, and can change the value by a third or more.", "A separate calculation of its harmonic spectrum, by frozen waves, found no imaginary mode at its own wavevectors."]}, "run_times": {"this_property": ["Drawing of randomly displaced supercells: 1 s on 4 vCPUs (AMD EPYC).", "Our DFT code, r²SCAN single point, 118 runs: from 4 s (21 atoms, 2×2×2 k-mesh) to 19 s (35 atoms, 16 k-points) on 4 vCPUs (AMD EPYC), summing to 21 min.", "Our DFT code, r²SCAN DFPT permittivity and Born charges with their ground state (7 atoms, 108 k-points, 144-point k-mesh for the field's response in a reduced basis, 400-point k-mesh for the sum of the electric susceptibility): 79 s on 4 vCPUs (AMD EPYC).", "phono3py and FourPhonon, phonon Boltzmann transport with three-phonon scattering and randomly sampled four-phonon processes, after a fit of force constants to given forces (7 atoms, 1,575 three-phonon q-points): 6.0 min on 16 vCPUs (AMD EPYC).", "Together these used 3.1 vCPU-hours."]}}